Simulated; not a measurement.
{"formula": "Tl3BaMn2F9", "space_group": "P-3m1", "property": "relaxed structure and formation energy", "method": {"name": "r²SCAN+U (U = 1.7 eV on Mn)", "program": "our DFT code", "known_error": "On oxides and halides with a U in our tests, it missed measured formation enthalpies by 0.03 eV per atom and volumes by 1% on average. Its competing phases and elements may have used any of our builds. Put on one zero, their energies agreed within 0.13 meV per atom in nine of ten, but about one magnetic run in fifty ended in another state."}, "notes": ["A learned potential took the relaxation's first steps, and DFT finished it. No distortion of lower symmetry was looked for, except any that an order of spins or orbitals brings, so the crystal may be unstable against one.", "The values with spin–orbit coupling rest on a further run, with no atom moved and the spins started along c. All the others leave it out. In our tests on six compounds, our DFT code and VASP differed by 0.01 eV per atom on average in the coupling's effect on the formation energy.", "The hull is built from a list of measured and predicted phases of these elements, in the same method. Most of those were relaxed by a learned potential and then loosely by DFT, which in a few left the potential's cell as it was.", "The energies of the metals with a U, and of O₂, F₂ and Cl₂, each have a shift that is fitted to measured formation enthalpies.", "In our tests on fluorides of Cr and Co, the method favoured the metal's higher valence by about 0.2 eV per metal atom, which bears on the energy above the hull.", "A label such as Tl1 counts that element's sites, in the structure's order.", "The formation energy is relative to hcp Tl, bcc Ba, Mn's fitted energy and F₂'s fitted energy.", "Our list of phases has no other structure of this formula, so none was compared.", "In our tests on five chlorides and bromides, the gap in r²SCAN with a U was up to 1.5 eV too narrow. We have tested no fluoride, whose gap may be several eV too narrow.", "With spin–orbit coupling a gap in r²SCAN+U is usually too narrow, so it needn't be nearer the real one than the gap without.", "r²SCAN+U can choose the wrong magnetic order, or give one to a crystal that really has none."], "caution": "Some of these results are doubtful; see the notes after them.", "values": {"formation_energy_eV_per_atom": -2.754, "energy_above_hull_meV_per_atom": 58, "band_gap_eV": 2.95, "gap_is_direct": true, "least_direct_gap_eV": 2.95, "density_g_per_cm3": 6.25, "volume_Å3_per_atom": 18.28, "magnetic_order": "antiferromagnetic", "kind_of_order_is_decided_in_this_method": true, "net_moment_μB_per_formula_unit": 0.0, "formation_energy_with_spin_orbit_eV_per_atom": -2.715, "band_gap_with_spin_orbit_eV": 2.74, "dimensions_of_bonding": 3, "is_polar": false, "nearest_neighbours_Å": {"Mn–F": 2.05, "Ba–F": 2.56, "Tl–F": 2.76}, "neighbours": {"Tl1": "12 F (6 at 3.00 and 6 at 3.07 Å) [TlF₁₂ cuboctahedron]", "Tl2": "9 F (3 at 2.76 and 6 at 3.08 Å)", "Ba": "6 F at 2.56 Å [BaF₆ octahedron, angles 75 to 105°]", "Mn": "6 F (3 at 2.05 and 3 at 2.20 Å) [MnF₆ octahedron]", "F1": "2 Mn at 2.20 Å (180° apart) and 4 Tl (2 at 2.76 and 2 at 3.07 Å)", "F2": "1 Mn at 2.05 Å, 1 Ba at 2.56 Å and 3 Tl (1 at 3.00 and 2 at 3.08 Å)"}, "shortest_distances_of_other_pairs_Å": {"Tl–Mn": 3.43}, "lowest_mixture_of_other_formulas": [{"formula": "TlMnF3", "space_group": "Pm-3m", "share_of_atoms": 0.667, "formation_energy_eV_per_atom": -2.581, "structure_is_from": "the Materials Project"}, {"formula": "BaF2", "space_group": "Fm-3m", "share_of_atoms": 0.2, "formation_energy_eV_per_atom": -4.197, "structure_is_from": "the Materials Project"}, {"formula": "TlF", "space_group": "Pbcm", "share_of_atoms": 0.133, "formation_energy_eV_per_atom": -1.893, "structure_is_from": "the Materials Project"}], "energy_above_that_mixture_meV_per_atom": 58}, "structure": {"cell": {"a": 6.131, "c": 8.423}, "sites": [["Tl", "1a", 0, 0, 0], ["Tl", "2d", "1/3", "2/3", 0.2522], ["Ba", "1b", 0, 0, 0.5], ["Mn", "2d", "1/3", "2/3", 0.8454], ["F", "3e", 0.5, 0, 0], ["F", "6i", 0.1697, 0.8303, 0.7155]], "relaxed_in": "r²SCAN+U (U = 1.7 eV on Mn)", "before_relaxation": {"source": "a calculated one from the Alexandria database", "space_group": "P-3m1", "cell": {"a": 6.265, "c": 8.482}, "sites": [["Tl", "1a", 0, 0, 0], ["Tl", "2d", "1/3", "2/3", 0.2535], ["Ba", "1b", 0, 0, 0.5], ["Mn", "2d", "1/3", "2/3", 0.8438], ["F", "3e", 0.5, 0, 0], ["F", "6i", 0.1714, 0.8286, 0.7118]]}}, "notes_on_the_results": {"notes": ["Through its 12 F, Tl1 shares faces with 6 Tl, 2 Ba and 6 Mn, and corners with 6 Tl. Through its 9 F, Tl2 shares faces with 3 Tl and 4 Mn, edges with 3 Ba, and corners with 9 Tl. Through its 6 F, Ba shares faces with 2 Tl, edges with 6 Tl, and corners with 6 Mn. Through its 6 F, Mn shares faces with 7 Tl, and corners with 3 Ba and 3 Mn (Mn–F–Mn 180°).", "In rougher runs, whose k-points may differ, another magnetic order lies only 2.5 meV per Mn above the one that is given, and has a gap in r²SCAN+U that is about 0.5 eV narrower.", "Occupations of the d shells' natural orbitals, out of 1 for each spin, with U = 1.7 eV on Mn: Mn, majority 1.00 × 3, 0.99 × 2 and minority 0.07 × 2, 0.03 × 2, 0.02.", "The band gap is direct, at L. The valence bands are as high at Γ, to within 0.01 eV."]}, "run_times": {"relaxation_and_ground_state": ["The learned potential PET-OMat, first guess at the structure, which DFT may not use (15 atoms): 9 s on 4 vCPUs (AMD EPYC).", "Our DFT code, r²SCAN+U single point, 6 runs (spin-polarised): from 14 s (15 atoms, 36 k-points, light settings) to 29 s (30 atoms, 24 k-points, light settings) on 4 vCPUs (Intel Xeon), summing to 2.0 min.", "Our DFT code, r²SCAN+U single point, 4 runs (30 atoms, spin-polarised, light settings): from 13 s to 15 s (both of those: 18 k-points) on 16 vCPUs (Intel Xeon), summing to 56 s.", "Our DFT code, r²SCAN+U relaxation, 3 runs (15 atoms, spin-polarised): from 11 s (36 k-points, 6 steps) to 25 s (144 k-points, 2 steps) on 16 vCPUs (Intel Xeon), summing to 58 s.", "Our DFT code, r²SCAN+U single point with band energies, 3 runs (15 atoms, 144 k-points, spin-polarised): from 23 s (bands at 24 k-points) to 30 s (bands at 46 k-points) on 16 vCPUs (Intel Xeon), summing to 79 s.", "Our DFT code, r²SCAN+U single point with band energies (15 atoms, 36 k-points, bands at 8 k-points, spin-polarised): 30 s on 4 vCPUs (Intel Xeon).", "Our DFT code, r²SCAN+U+SOC single point with band energies, 2 runs (15 atoms, 36 k-points): 15 s (bands at 8 k-points) and 34 s (with a search for the band edges over many further k-points) on 16 vCPUs (Intel Xeon).", "Together these used 75 vCPU-minutes."]}}